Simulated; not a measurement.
{"formula": "CrH2Br6", "space_group": "C2/c", "property": "electric field gradients and quadrupole couplings", "method": {"name": "r²SCAN+U+rVV10 (U = 1 eV on Cr)", "program": "dft", "known_error": "In our tests on 74 crystals, none a known magnet or with a U, 83 quadrupole couplings lay typically 10% from the measured ones, but small ones can be far off, and in four salts with nearly degenerate d orbitals Fe's Mössbauer splittings were mostly 1.6 to 3 times too large."}, "notes": ["The gradients are for atoms at rest. Vzz is the tensor's principal value of largest size. A coupling is the size of eQVzz/h, for the isotope's tabulated quadrupole moment Q (Stone, IAEA, INDC(NDS)-0833, 2021). A site's number counts its element's sites in the structure's order.", "The gradients are those of the magnetic state, whose order, uneven filling of the orbitals or slight distortion can give a site a gradient or an asymmetry that the structure's symmetry forbids. Where it makes a site's atoms differ, the largest is given. An NQR line leaves out the hyperfine field of that order, which would split it.", "Our tests had no ²H.", "The remaining notes are on the crystal's structure and ground state.", "In our tests on five chlorides and bromides, the gap in r²SCAN with a U was up to 1.5 eV too narrow.", "r²SCAN+U+rVV10 can choose the wrong magnetic order, or give one to a crystal that really has none."], "caution": "Some of these results are doubtful; see the notes after them.", "values": {"sites": {"Cr": {"Vzz_1e21_V_per_m2": 0.87, "asymmetry": 0.65, "isotope": "53Cr", "quadrupole_coupling_size_MHz": 3.14, "highest_NQR_line_MHz": 1.68}, "H": {"Vzz_1e21_V_per_m2": 1.75, "asymmetry": 0.02, "isotope": "2H", "quadrupole_coupling_size_MHz": 0.121, "highest_NQR_line_MHz": 0.091}, "Br1": {"Vzz_1e21_V_per_m2": -28.6, "asymmetry": 0.22, "Vzz_axis": "at 90° to its shortest bond (to Cr)", "isotope": "79Br", "quadrupole_coupling_size_MHz": 214, "highest_NQR_line_MHz": 108}, "Br2": {"Vzz_1e21_V_per_m2": 41.9, "asymmetry": 0.96, "Vzz_axis": "at 56° to its shortest bond (to Cr)", "isotope": "79Br", "quadrupole_coupling_size_MHz": 312, "highest_NQR_line_MHz": 179}, "Br3": {"Vzz_1e21_V_per_m2": 62.1, "asymmetry": 0.15, "Vzz_axis": "towards a neighbouring H", "isotope": "79Br", "quadrupole_coupling_size_MHz": 463, "highest_NQR_line_MHz": 233}}}, "structure": {"cell": {"a": 12.979, "b": 11.839, "c": 6.323, "beta": 77.42}, "sites": [["Cr", "4e", 0, 0.0761, 0.25], ["H", "8f", 0.1442, 0.4763, 0.6443], ["Br", "8f", 0.1136, 0.0686, 0.8735], ["Br", "8f", 0.097, 0.2457, 0.3277], ["Br", "8f", 0.1378, 0.4025, 0.8283]], "relaxed_in": "r²SCAN+U+rVV10 (U = 1 eV on Cr)", "starting_structure": "a calculated one from the Alexandria database"}, "ground_state": {"method": "r²SCAN+U+rVV10", "program": "dft", "energy_above_hull_meV_per_atom": 94, "magnetic_order": "antiferromagnetic", "kind_of_order_is_decided_in_this_method": false}, "notes_on_the_results": {"notes": ["By Löwdin's projections, Br1's p orbital along the axis of Vzz holds 1.94 electrons, and the two across it 1.70 each on average; Br2's p orbital along the axis of Vzz holds 1.48 electrons, and the two across it 1.85 each on average; Br3's p orbital along the axis of Vzz holds 1.32 electrons, and the two across it 1.95 each on average. These counts move charge from anions to cations, so they compare only between sites with like neighbours, and to about 0.03 electron. In our tests such counts followed large changes of a gradient, but not always those of about 10%.", "Where the asymmetry is near 1, Vzz's sign and axis say little.", "The remaining notes are on the crystal's structure and ground state.", "The crystal's relaxation moved far from the starting structure.", "The magnetic order is undecided, since the lowest states are too close to rank with confidence.", "The gap depends on the order: in r²SCAN+U+rVV10 and on the same k-points, another state, with a net moment of 4.0 μB per formula unit, has a gap that is 0.06 eV narrower."]}, "run_times": {"this_property": ["r²SCAN+U+rVV10 single point with electric field gradients (36 atoms, 48 k-points, spin-polarised): 2.0 min on 16 vCPUs (Intel Xeon).", "r²SCAN+U+rVV10 single point (36 atoms, 48 k-points, spin-polarised): 87 s on 16 vCPUs (Intel Xeon).", "Together these used 55 vCPU-minutes."]}}